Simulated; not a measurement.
{"formula": "Hf2FeRh", "space_group": "Fm-3m", "property": "orbital make-up of the electronic states", "method": {"name": "r²SCAN, with Löwdin's projections of the states", "program": "our DFT code", "known_error": "In our tests on 61 crystals, our DFT code and VASP agreed within 0.05 eV on a centre and 1 point on a share nine times in ten, but another choice of orbitals often changes a share by 10 to 60% of itself, and typically moves a centre by 0.1 eV, or by 0.3 for an early metal's d and 0.7 for a metal's p."}, "notes": ["Our DFT code projects the states on free atoms' orbitals, made orthogonal by Löwdin's method, and our own script averages over energy, so counts and shares are approximate.", "A shell's centre is the mean energy of the middle 80% of its filled states, over all its element's atoms, and its marks are the means around their 10% and 90% points. Its count includes its share of the bonds, so a formally empty shell has one too.", "Energies are from the Fermi level, and states are counted down to −12 eV, or −17 for Hf 5d. A shell may have gaps between its marks, so its centre is a mean and needn't be a level. Weight in a distant band can pull a mark far out, and the centre too.", "Densities of states are of both spins, and are converged to about 5%, except beside narrow peaks and in dips. Those at the Fermi level are averaged over about 0.1 eV, so beside a steep edge they take in its tail.", "The rest of the states lies in shells that aren't named, such as most elements' outer s, or in no orbital, as between the atoms. Most metals' empty p shells aren't projected on, so their neighbours' counts and shares take in part of that weight.", "These states are calculated without spin–orbit coupling, which would split Hf 5d.", "The remaining notes are on the crystal's structure and ground state.", "r²SCAN puts the magnetic metals Cr, Fe and Co too low in energy beside many of their compounds, so one that has been made can seem unstable, most of all where that element is among its competing phases.", "r²SCAN can give a metal moments that are too large, or that the real one lacks, and can choose the wrong order."], "caution": "The crystal's structure or ground state is in some doubt; see the notes after the results.", "values": {"filled_shells": {"Hf 5d": {"electrons_per_atom": 3.0, "centre_eV": -2.76, "lower_mark_eV": -4.8, "upper_mark_eV": -0.8}, "Fe 3d": {"electrons_per_atom": 6.9, "centre_eV": -1.72, "lower_mark_eV": -3.4, "upper_mark_eV": -0.8}, "Rh 4d": {"electrons_per_atom": 8.2, "centre_eV": -3.58, "lower_mark_eV": -4.7, "upper_mark_eV": -1.8}}, "states_at_the_fermi_level_per_eV_per_atom": 0.46, "mean_states_per_eV_per_atom_in_ranges_from_the_fermi_level": {"−1.5 to 0 eV": 0.96, "−0.3 to 0 eV": 0.45, "0 to 0.3 eV": 0.48, "0 to 1.5 eV": 0.86}, "shares_at_the_fermi_level_percent": {"Hf 5d": 47, "Fe 3d": 18, "Rh 4d": 16, "the rest": 19}, "states_at_the_fermi_level_per_eV_per_atom_of_its_element": {"Hf 5d": 0.43, "Fe 3d": 0.33, "Rh 4d": 0.29}}, "structure": {"cell": {"a": 6.424}, "sites": [["Hf", "8c", 0.25, 0.25, 0.25], ["Fe", "4a", 0, 0, 0], ["Rh", "4b", 0.5, 0.5, 0.5]], "relaxed_in": "r²SCAN", "starting_structure": "a calculated one from the Materials Project"}, "ground_state": {"method": "r²SCAN", "program": "our DFT code", "energy_above_hull_meV_per_atom": 44, "magnetic_order": "antiferromagnetic", "kind_of_order_is_decided_in_this_method": false}, "notes_on_the_results": {"notes": ["Within 1.5 eV of the Fermi level the density of states, per eV and atom and averaged over about 0.1 eV, is highest (1.77) at −1.05 eV. It stays above half of that from −2.18 to −0.73 eV, which reaches beyond those 1.5 eV. Within 1.5 eV of the Fermi level it is lowest (0.43) at −0.25 eV.", "The remaining notes are on the crystal's structure and ground state.", "Another structure of this formula, one from Alexandria in space group P4/mmm, lies 29 meV per atom below the crystal.", "The magnetic order is undecided, since the lowest states are too close to rank with confidence.", "In its magnetic order, a distortion strains the crystal by up to 0.2%, which is averaged out in the structure that is given."]}, "run_times": {"this_property": ["Our DFT code, r²SCAN single point with density of states (8 atoms, 384 k-points, 2,250-point k-mesh for the density of states, spin-polarised): 29 s on 16 vCPUs (AMD EPYC)."]}}